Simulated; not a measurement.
{"formula": "SrSn2F6", "space_group": "C2/c", "property": "Seebeck coefficient against doping and temperature", "of": {"carriers": "holes"}, "method": {"name": "Boltzmann equation at a constant relaxation time, on HSE06's bands with spin–orbit coupling, as our own script fitted them to its levels and r²SCAN's", "program": "The DFT code and BoltzTraP2 26.3.1", "known_error": "In our only tests with gaps over 1 eV in r²SCAN, on three oxides and TiCoSb, whose gaps reach 2.2 eV, it fell short of all 14 measured coefficients, typically by a third."}, "notes": ["BoltzTraP2 interpolated the bands from 370 k-points that symmetry leaves distinct, and misses further points near the edges by about 1 meV.", "Each mass is that of one parabolic band with as many holes and the same conductivity or Seebeck coefficient.", "The values without an axis are for grains of all orientations side by side. In so low a symmetry the axes are the conductivity's principal ones, which are found anew at each doping and temperature.", "While one sign of carrier conducts, the coefficient depends on how the relaxation time changes with energy, and not on its length. The second set of values has scattering in proportion to the density of states, which in doped crystals missed measurements by more, nearly always falling short, and sometimes had the wrong sign.", "The highest power factor is sought among the dopings of 10¹⁷ to 10²¹ per cm³ that give the coefficient the carriers' own sign, and leave the Fermi level within 0.5 eV of the gap.", "Doping only moves the Fermi level in the static crystal's bands, which is crude at 10²¹ per cm³. Phonon drag and polarons are left out, and whether the crystal can be so doped or so heated isn't calculated.", "The remaining notes are on the crystal's structure and ground state.", "The gap of a halide in r²SCAN is typically 25 to 35% too narrow, by our tests."], "caution": "The crystal's structure or ground state is in some doubt; see the notes after the results.", "values": {"net_doping_per_cm3": [1e+18, 1e+19, 1e+20, 1e+21], "seebeck_coefficient_microvolt_per_K": {"300 K": [697, 499, 302, 115], "600 K": [752, 554, 355, 155], "900 K": [776, 578, 379, 178]}, "seebeck_coefficient_with_scattering_by_density_of_states_microvolt_per_K": {"300 K": [646, 449, 258, 96], "600 K": [743, 545, 348, 164], "900 K": [792, 593, 396, 204]}, "seebeck_coefficient_by_axis_microvolt_per_K": {"best conducting": {"300 K": [691, 492, 295, 104], "600 K": [741, 543, 344, 144], "900 K": [764, 566, 367, 167]}, "second": {"300 K": [710, 512, 316, 134], "600 K": [771, 572, 374, 174], "900 K": [794, 596, 397, 193]}, "third": {"300 K": [702, 504, 309, 126], "600 K": [756, 558, 359, 157], "900 K": [778, 580, 381, 179]}}, "conductivity_over_relaxation_time_1e18_per_ohm_m_s": {"300 K": [0.01, 0.1, 1.0, 9.0], "600 K": [0.0082, 0.082, 0.82, 7.4], "900 K": [0.0069, 0.069, 0.69, 6.3]}, "conductivity_over_relaxation_time_by_axis_1e18_per_ohm_m_s": {"best conducting": {"300 K": [0.019, 0.19, 1.9, 16], "600 K": [0.014, 0.14, 1.4, 12], "900 K": [0.011, 0.11, 1.1, 10]}, "second": {"300 K": [0.0085, 0.084, 0.84, 8.1], "600 K": [0.0078, 0.078, 0.78, 7.5], "900 K": [0.0072, 0.072, 0.71, 6.8]}, "third": {"300 K": [0.0032, 0.032, 0.32, 3.0], "600 K": [0.0027, 0.027, 0.27, 2.5], "900 K": [0.0023, 0.023, 0.23, 2.1]}}, "fermi_level_below_the_valence_band_top_eV": {"300 K": [-0.15, -0.09, -0.03, 0.06], "600 K": [-0.35, -0.23, -0.11, 0.03], "900 K": [-0.56, -0.38, -0.2, 0.0]}, "conductivity_mass_in_electron_masses": {"300 K": [2.8, 2.8, 2.8, 3.1], "600 K": [3.4, 3.4, 3.5, 3.8], "900 K": [4.1, 4.1, 4.1, 4.4]}, "seebeck_mass_in_electron_masses": {"300 K": [4.8, 4.8, 4.8, 4.3], "600 K": [3.7, 3.7, 3.7, 3.2], "900 K": [3.0, 3.0, 2.9, 2.6]}, "highest_power_factor_over_relaxation_time_1e10_W_per_m_K2_s": {"300 K": 14, "600 K": 19, "900 K": 20}, "doping_at_that_power_factor_per_cm3": {"300 K": 5e+20, "600 K": 7e+20, "900 K": 9e+20}, "seebeck_coefficient_at_that_power_factor_microvolt_per_K": {"300 K": 170, "600 K": 189, "900 K": 191}, "gap_of_these_bands_eV": 4.47}, "structure": {"cell": {"a": 11.547, "b": 7.908, "c": 7.944, "beta": 124}, "sites": [["Sr", "4e", 0, 0.1356, 0.25], ["Sn", "8f", 0.1671, 0.4114, 0.7657], ["F", "8f", 0.0831, 0.3567, 0.1267], ["F", "8f", 0.1326, 0.0115, 0.5976], ["F", "8f", 0.2048, 0.3942, 0.5327]], "relaxed_in": "r²SCAN", "starting_structure": "a calculated one from the Alexandria database"}, "ground_state": {"method": "r²SCAN", "program": "dft", "energy_above_hull_meV_per_atom": 18, "magnetic_order": "none"}, "notes_on_the_results": {"notes": ["The bands are r²SCAN's, corrected by a fit to HSE06's own levels at 37 k-points. Near the edges the fit misses a point that is left out of it by about 1 meV, on average.", "The bands have a gap of 4.47 eV, against a gap of 3.87 eV in r²SCAN with spin–orbit coupling.", "Within 0.3 eV of their top, the valence bands have maxima at a point near k = (0, 0.53, 0) (2 valleys) and at a point near k = (0.07, 0, 0.23) (2 valleys, 0.26 eV lower). Here k is in the reciprocal axes of the conventional cell. Valleys with a barrier of under 15 meV between them count as one.", "The remaining notes are on the crystal's structure and ground state.", "The crystal lies 18 meV per atom above another structure of this formula, one built by analogy in space group P-1."]}, "run_times": {"this_property": ["r²SCAN+SOC single point with band energies, 8 runs (18 atoms, 36 k-points): from 9 s (bands at 7 k-points) to 70 s (bands at 89 k-points) on 16 vCPUs, summing to 4.8 min.", "Gaussian-process model of a hybrid's correction to the bands, 3 runs: 1 s each on 4 vCPUs (Intel Xeon), summing to 3 s.", "HSE06+SOC single point with band energies, 3 runs (18 atoms, 16 k-points, light settings): from 2.1 min to 2.4 min (both of those: bands at 9 k-points) on 32 vCPUs (Intel Xeon), summing to 6.6 min.", "BoltzTraP2, band interpolation and Boltzmann transport (18 atoms, 7 bands, 370 irreducible k-points): 4 s on 4 vCPUs (Intel Xeon).", "BoltzTraP2, band interpolation and search for valleys (18 atoms, 7 bands, 370 irreducible k-points): 2 s on 4 vCPUs (Intel Xeon).", "Together these used 4.8 vCPU-hours."]}}